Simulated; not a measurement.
{"series": "Capture at the (-2/-3) level of H_i in β-Si₃N₄, alone and with a neighbouring defect", "what_changes": "the neighbour", "about": "These values are gathered from the members' own records, and the series may have further members that aren't given here. A pair of members is compared in the methods that have both. The methods disagree on it if two put it in opposite orders, each by more than any stated margin, and it's otherwise too close to tell if one is within that margin. Signs are counted likewise. A percentage is null where the mean size is within the margin. Agreement between methods doesn't show that they're right.", "quantities": [{"quantity": "the level above the valence band, in eV", "methods_and_checks": ["DFT, in supercells of 120 to 224 sites, with the screened hybrid HSE06, r²SCAN with 1/ε∞ of exact exchange (DD-r²SCAN), the middle-range hybrid HISS and plain r²SCAN. Each has its own band edges and its own curves, along the line between the two charges' minima. A small v is a vacancy. HSE06's levels passed their lab check, missing 55 measured ones, mostly in Si, Ge and GaN, by 0.13 eV on average (10% of the gap), while HISS's and r²SCAN's failed it. HSE06's differences within a host missed by 0.14 eV, nearly their own mean size, its only three in oxides were about 0.4 eV too shallow, and no gate oxide or silicon nitride was checked."], "members": [{"member": "v_N–H_i", "note": "It lies on site 2 of N's 2 kinds (3 Si at a mean 1.74 Å in the crystal).", "HSE06": 5.65, "DD-r²SCAN": 6.23, "HISS": 6.33, "r²SCAN": 4.94}, {"member": "v_Si–H_i", "note": "-2 is never the stable charge.", "HSE06": 2.31, "DD-r²SCAN": 2.93, "HISS": 2.84, "r²SCAN": 1.82}, {"member": "O_N–H_i", "note": "It lies on site 2 of N's 2 kinds (3 Si at a mean 1.74 Å in the crystal). -3 is never the stable charge. Its own record has further notes. In O_N–H_i(-2), O has left its site. In O_N–H_i(-3), O has left its site.", "HSE06": 5.54, "DD-r²SCAN": 6.12, "HISS": 6.21, "r²SCAN": 4.81}], "agreement": {"margin": 0.03, "all methods": {"on_each_member's_sign": {"agree": 3, "disagree": 0}, "on_each_pair's_order": {"agree": 3, "disagree": 0}}, "DD-r²SCAN against HSE06": {"on_each_member's_sign": {"agree": 3, "disagree": 0}, "on_each_pair's_order": {"agree": 3, "disagree": 0}, "mean_difference": 0.593, "mean_absolute_difference_as_percent_of_the_mean_size": 13.2, "mean_absolute_difference_in_changes_between_members_as_percent_of_their_mean_size": 1.2}, "HISS against HSE06": {"on_each_member's_sign": {"agree": 3, "disagree": 0}, "on_each_pair's_order": {"agree": 3, "disagree": 0}, "mean_difference": 0.627, "mean_absolute_difference_as_percent_of_the_mean_size": 13.9, "mean_absolute_difference_in_changes_between_members_as_percent_of_their_mean_size": 4.5}, "r²SCAN against HSE06": {"on_each_member's_sign": {"agree": 3, "disagree": 0}, "on_each_pair's_order": {"agree": 3, "disagree": 0}, "mean_difference": -0.643, "mean_absolute_difference_as_percent_of_the_mean_size": 14.3, "mean_absolute_difference_in_changes_between_members_as_percent_of_their_mean_size": 7.2}}}, {"quantity": "the mean of the two charges' relaxation energies, in eV", "methods_and_checks": ["DFT, in supercells of 120 to 224 sites, with the screened hybrid HSE06, r²SCAN with 1/ε∞ of exact exchange (DD-r²SCAN), the middle-range hybrid HISS and plain r²SCAN. Each has its own band edges and its own curves, along the line between the two charges' minima. A small v is a vacancy. These missed their lab check: 20 in HSE06, mostly in GaN, were too large by 0.17 eV on average (53% of their mean), as an offset and not a factor, though changes within a host were good to 28%."], "members": [{"member": "v_N–H_i", "note": "It lies on site 2 of N's 2 kinds (3 Si at a mean 1.74 Å in the crystal).", "HSE06": 1.05, "DD-r²SCAN": 1.11, "HISS": 1.13, "r²SCAN": 1.01}, {"member": "v_Si–H_i", "note": "-2 is never the stable charge.", "HSE06": 0.77, "DD-r²SCAN": 0.91, "HISS": 0.98, "r²SCAN": 0.57}, {"member": "O_N–H_i", "note": "It lies on site 2 of N's 2 kinds (3 Si at a mean 1.74 Å in the crystal). -3 is never the stable charge. Its own record has further notes. In O_N–H_i(-2), O has left its site. In O_N–H_i(-3), O has left its site. HSE06's and r²SCAN's rest on an extended curve.", "HSE06": 1.29, "DD-r²SCAN": 1.36, "HISS": 1.4, "r²SCAN": 1.23}], "agreement": {"margin": 0.03, "all methods": {"on_each_member's_sign": {"agree": 3, "disagree": 0}, "on_each_pair's_order": {"agree": 3, "disagree": 0}}, "DD-r²SCAN against HSE06": {"on_each_member's_sign": {"agree": 3, "disagree": 0}, "on_each_pair's_order": {"agree": 3, "disagree": 0}, "mean_difference": 0.09, "mean_absolute_difference_as_percent_of_the_mean_size": 8.7, "mean_absolute_difference_in_changes_between_members_as_percent_of_their_mean_size": 15.4}, "HISS against HSE06": {"on_each_member's_sign": {"agree": 3, "disagree": 0}, "on_each_pair's_order": {"agree": 3, "disagree": 0}, "mean_difference": 0.133, "mean_absolute_difference_as_percent_of_the_mean_size": 12.9, "mean_absolute_difference_in_changes_between_members_as_percent_of_their_mean_size": 25.0}, "r²SCAN against HSE06": {"on_each_member's_sign": {"agree": 3, "disagree": 0}, "on_each_pair's_order": {"agree": 3, "disagree": 0}, "mean_difference": -0.1, "mean_absolute_difference_as_percent_of_the_mean_size": 9.6, "mean_absolute_difference_in_changes_between_members_as_percent_of_their_mean_size": 30.8}}}, {"quantity": "the classical barrier to capturing an electron, in eV, where the level is in the gap and the curves give one under 2.5", "methods_and_checks": ["DFT, in supercells of 120 to 224 sites, with the screened hybrid HSE06, r²SCAN with 1/ε∞ of exact exchange (DD-r²SCAN), the middle-range hybrid HISS and plain r²SCAN. Each has its own band edges and its own curves, along the line between the two charges' minima. A small v is a vacancy. These missed their lab check: half of 16 in HSE06 were 0.12 to 2.3 eV where the measured activation energy is under 0.09, so a high one doesn't show that the real capture is slow."], "members": [{"member": "v_N–H_i", "note": "It lies on site 2 of N's 2 kinds (3 Si at a mean 1.74 Å in the crystal).", "DD-r²SCAN": 0.03}, {"member": "v_Si–H_i", "note": "-2 is never the stable charge."}, {"member": "O_N–H_i", "note": "It lies on site 2 of N's 2 kinds (3 Si at a mean 1.74 Å in the crystal). -3 is never the stable charge. Its own record has further notes. In O_N–H_i(-2), O has left its site. In O_N–H_i(-3), O has left its site.", "DD-r²SCAN": 0.06}]}]}